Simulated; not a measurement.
{"formula": "AgGaTe2", "space_group": "I-42d", "property": "the optical frequencies, with the atoms that move in each", "method": {"name": "lattice dynamics at Γ, starting from the crystal as relaxed in HSE06+D3", "program": "our DFT code", "run_in": "HSE06+D3", "as_run": ["Our DFT code calculated the vibrations at Γ by perturbation theory in HSE06+D3, for the relaxed crystal. The force constants come from a coarser k-mesh than usual, and are corrected by the change that r²SCAN shows between the two."], "in_general": "The harmonic frequencies at the zone centre of the primitive cell are calculated in the ground state's own method and magnetic order, for a metal or an insulator. They leave out the longitudinal shift, anharmonicity and the rest of the zone, so they can't show that a crystal is stable. Against 15 or more crystals' measurements, r²SCAN's and HSE06's highest frequency was typically 2 or 3% off, more if soft. Our DFT code gives the force constants, or VASP the forces on displaced atoms, from which our own scripts take them. The scripts impose the crystal's symmetry and the acoustic sum rule, and find the modes."}, "notes": ["Our DFT code calculated the vibrations at Γ by perturbation theory in HSE06+D3, for the relaxed crystal. The force constants come from a coarser k-mesh than usual, and are corrected by the change that r²SCAN shows between the two."], "structure": {"cell": {"a": 6.27, "c": 11.907}, "sites": [["Ag", "4a", 0, 0, 0], ["Ga", "4b", 0, 0, 0.5], ["Te", "8d", 0.2691, 0.25, 0.125]], "relaxed_in": "HSE06+D3", "starting_structure": "a measured one from the Crystallography Open Database"}, "values": {"lowest_optical_vibration_at_Γ_in_cm⁻¹": 28, "highest_vibration_at_Γ_without_the_longitudinal_shift_in_cm⁻¹": 218}, "notes_on_the_results": {"notes": ["Optical vibrations at Γ in cm⁻¹, each with the element that has the largest share of its kinetic energy: 28 (×2, 51% Ag), 54 (39% Ag), 59 (61% Ag), 67 (×2, 51% Te), 124 (×2, 63% Ag), 131 (100% Te), 138 (100% Te), 139 (46% Te), 143 (60% Te), 149 (×2, 56% Te), 154 (100% Te), 213 (56% Ga), 214 (×2, 60% Ga), 217 (75% Ga), 218 (×2, 75% Ga). In a polar crystal these are the transverse frequencies.", "Each element's frequency in cm⁻¹, if one of its atoms moved in every primitive cell, all in step, with the other atoms held, as a root mean square over sites and directions: Ag 100, Ga 182 and Te 133. The root mean square of all the frequencies at Γ, with the three acoustic ones as zero, is 140 cm⁻¹."]}, "run_times": {"this_calculation": ["Our DFT code, HSE06+D3 DFPT Γ-point phonons with their ground state (8 atoms, 3×3×3 k-mesh): 5.0 min on 16 vCPUs (AMD EPYC).", "Our DFT code, r²SCAN DFPT Γ-point phonons with their ground state (8 atoms, 3×3×3 k-mesh): 1.9 min on 4 vCPUs (AMD EPYC).", "Our DFT code, r²SCAN DFPT Γ-point phonons with their ground state (8 atoms, 5×5×5 k-mesh): 2.4 min on 16 vCPUs (AMD EPYC).", "Together these used 2.1 vCPU-hours."]}}